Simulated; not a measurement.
{"formula": "Cs2AgInCl6", "space_group": "Fm-3m", "property": "relaxed structure and ground state", "method": {"name": "vdW-DF-cx", "program": "VASP 6.6.1", "in_general": "The crystal is relaxed with density functional theory in VASP, a plane-wave PAW code, using vdW-DF-cx, a nonlocal van der Waals functional, with spin. DFT starts from a learned potential's guess (PET-MAD or PET-OMat) where that lies near the starting structure, and from the starting structure too where the guess goes far. A few collinear magnetic orders are tried wherever a moment survives, and the relaxation keeps the starting symmetry unless such an order lowers it. All this is at 0 K, for perfectly ordered crystals, without zero-point energy, spin–orbit coupling or a Hubbard U. VASP gives the energies, forces and stresses, and our own optimiser moves the atoms and the cell, with the stress corrected for the finite cutoff."}, "values": {"volume_Å3_per_atom": 28.27, "density_g_per_cm3": 4.12, "formation_energy_eV_per_atom": -1.556, "band_gap_eV": 0.86, "least_direct_gap_eV": 0.86, "magnetic_order": "none"}, "structure": {"cell": {"a": 10.419}, "sites": [["Cs", "8c", 0.25, 0.25, 0.25], ["Ag", "4a", 0, 0, 0], ["In", "4b", 0.5, 0.5, 0.5], ["Cl", "24e", 0.2564, 0, 0]], "relaxed_in": "vdW-DF-cx", "starting_structure": "a measured one from the Crystallography Open Database", "before_relaxation": {"space_group": "Fm-3m", "cell": {"a": 10.469}, "sites": [["Cs", "8c", 0.25, 0.25, 0.25], ["Ag", "4a", 0, 0, 0], ["In", "4b", 0.5, 0.5, 0.5], ["Cl", "24e", 0.2602, 0, 0]]}}, "measured": ["Measured at 213 K: a = 10.469 Å (Tran et al., Materials Horizons, 2017; COD 1546186). The relaxed volume is 1.4% smaller. In the measured cell, the relaxed fractional coordinates put every atom within 0.04 Å of its measured place."], "notes_on_the_results": {"notes": ["Relaxed Cs₂AgInCl₆: space group Fm-3m, 10 atoms in the primitive cell, 28.27 Å³ per atom, 4.12 g/cm³", "Neighbours: Cs has 12 Cl at 3.68 Å [CsCl₁₂ cuboctahedron]. Ag has 6 Cl at 2.67 Å [AgCl₆ octahedron]. In has 6 Cl at 2.54 Å [InCl₆ octahedron]. Cl has 1 In at 2.54 Å, 1 Ag at 2.67 Å (In–Cl–Ag 180°) and 4 Cs at 3.68 Å.", "Formation energy: −1.556 eV per atom, from bcc Cs (space group Im-3m), fcc Ag (space group Fm-3m), tetragonal In (space group I4/mmm) and Cl₂ molecules.", "Magnetism: no moments survive from a start with parallel spins.", "Band gap (vdW-DF-cx): 0.86 eV, direct, at Γ."]}, "run_times": {"this_calculation": ["VASP, vdW-DF-cx single point, 2 runs (10 atoms): 30 s (4×4×4 k-mesh) and 40 s (16 k-points, spin-polarised, light settings) on 16 vCPUs (AMD EPYC).", "The learned potential PET-OMat, finite-difference Hessian to precondition DFT's relaxation (10 atoms): 11 s on 4 vCPUs (Intel Xeon).", "VASP, vdW-DF-cx relaxation (10 atoms, 4×4×4 k-mesh, 3 steps): 2.0 min on 16 vCPUs (Intel Xeon).", "VASP, vdW-DF-cx single point with band energies (10 atoms, 4×4×4 k-mesh, bands at 34 k-points): 1.9 min on 16 vCPUs (AMD EPYC).", "Together these used 82 vCPU-minutes."]}}